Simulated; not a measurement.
{"formula": "TiCu", "space_group": "Pm-3m", "property": "Bader charges", "method": {"name": "r²SCAN, with Bader's analysis of the density", "program": "our DFT code", "known_error": "In our tests on over 100 crystals, our DFT code's and VASP's mean charges of an element differed by 0.01 e in the median, and by about 0.3 e at most, in perchlorates, where our DFT code's match a calculation with all the electrons."}, "notes": ["A Bader charge is not an oxidation state: in a salt it's usually smaller, and in an alloy it also counts how the atoms share the space.", "Our own script averages the atoms' charges, and gives any maximum of the density on a bond between two like atoms of a non-metal or metalloid to those atoms.", "Electrons between the atoms, as in an electride, count as an atom's unless the density has a maximum there.", "The remaining notes are on the crystal's structure and ground state.", "r²SCAN can give a metal moments that are too large, or that the real one lacks, and can choose the wrong order."], "caution": "The crystal's structure or ground state is in some doubt; see the notes after the results.", "structure": {"cell": {"a": 3.063}, "sites": [["Ti", "1a", 0, 0, 0], ["Cu", "1b", 0.5, 0.5, 0.5]], "relaxed_in": "r²SCAN", "starting_structure": "a calculated one from the Alexandria database"}, "values": {"mean_charges_e": {"Ti": 1.23, "Cu": -1.23}, "mean_basin_volumes_Å3": {"Ti": 11.2, "Cu": 17.6}}, "ground_state": {"method": "r²SCAN", "program": "our DFT code", "energy_above_hull_meV_per_atom": 54, "magnetic_order": "ferromagnetic"}, "notes_on_the_results": {"notes": ["The remaining notes are on the crystal's structure and ground state.", "The crystal lies 54 meV per atom above another structure of this formula, a measured one (COD 1524654) in space group P4/nmm."]}, "run_times": {"this_property": ["Our DFT code, r²SCAN single point with Bader charges (2 atoms, 6,750 k-points, spin-polarised): 14 s on 4 vCPUs (Intel Xeon)."]}}